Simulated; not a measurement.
{"formula": "Y5Co2Ir", "space_group": "I4/mcm", "property": "orbital make-up of the electronic states", "method": {"name": "r²SCAN, with Löwdin's projections of the states", "program": "our DFT code", "known_error": "In our tests on 61 crystals, our DFT code and VASP agreed within 0.05 eV on a centre and 1 point on a share nine times in ten, but another choice of orbitals often changes a share by 10 to 60% of itself, and typically moves a centre by 0.1 eV, or by 0.3 for an early metal's d and 0.7 for a metal's p."}, "notes": ["Our DFT code projects the states on free atoms' orbitals, made orthogonal by Löwdin's method, and our own script averages over energy, so counts and shares are approximate.", "A shell's centre is the mean energy of the middle 80% of its filled states, over all its element's atoms, and its marks are the means around their 10% and 90% points. Its count includes its share of the bonds, so a formally empty shell has one too.", "Energies are from the Fermi level, and states are counted down to −12 eV, or −17 for Y 4d. A shell may have gaps between its marks, so its centre is a mean and needn't be a level. Weight in a distant band can pull a mark far out, and the centre too.", "Densities of states are of both spins, and are converged to about 5%, except beside narrow peaks and in dips. Those at the Fermi level are averaged over about 0.1 eV, so beside a steep edge they take in its tail.", "The rest of the states lies in shells that aren't named, such as most elements' outer s, or in no orbital, as between the atoms. Most metals' empty p shells aren't projected on, so their neighbours' counts and shares take in part of that weight.", "The d shell of Y is wide enough to take in part of the neighbours' states, so its weight in the filled states and at the Fermi level can be too high.", "These states are calculated without spin–orbit coupling, which would split Ir 5d.", "The remaining notes are on the crystal's structure and ground state.", "r²SCAN puts the magnetic metals Cr, Fe and Co too low in energy beside many of their compounds, so one that has been made can seem unstable, most of all where that element is among its competing phases.", "r²SCAN can give a metal moments that are too large, or that the real one lacks, and can choose the wrong order."], "caution": "The crystal's structure or ground state is in some doubt; see the notes after the results.", "structure": {"cell": {"a": 7.059, "c": 14.693}, "sites": [["Y", "4c", 0, 0, 0], ["Y", "16l", 0.1785, 0.6785, 0.1446], ["Co", "8h", 0.3919, 0.8919, 0], ["Ir", "4a", 0, 0, 0.25]], "relaxed_in": "r²SCAN", "starting_structure": "a calculated one from the Alexandria database"}, "values": {"filled_shells": {"Y 4d": {"electrons_per_atom": 2.1, "centre_eV": -1.82, "lower_mark_eV": -3.4, "upper_mark_eV": -0.3}, "Co 3d": {"electrons_per_atom": 7.9, "centre_eV": -1.84, "lower_mark_eV": -3.1, "upper_mark_eV": -0.7}, "Ir 5d": {"electrons_per_atom": 8.1, "centre_eV": -2.54, "lower_mark_eV": -3.0, "upper_mark_eV": -1.7}}, "states_at_the_fermi_level_per_eV_per_atom": 0.74, "mean_states_per_eV_per_atom_in_ranges_from_the_fermi_level": {"−1.5 to 0 eV": 0.96, "−0.3 to 0 eV": 0.73, "0 to 0.3 eV": 0.83, "0 to 1.5 eV": 1.07}, "shares_at_the_fermi_level_percent": {"Y 4d": 59, "Co 3d": 20, "Ir 5d": 3, "the rest": 18}, "states_at_the_fermi_level_per_eV_per_atom_of_its_element": {"Y 4d": 0.71, "Co 3d": 0.6, "Ir 5d": 0.17}}, "ground_state": {"method": "r²SCAN", "program": "our DFT code", "energy_above_hull_meV_per_atom": 49, "magnetic_order": "antiferromagnetic"}, "notes_on_the_results": {"notes": ["Within 1.5 eV of the Fermi level the density of states, per eV and atom and averaged over about 0.1 eV, is highest (1.52) at +1.00 eV. Within 1.5 eV of the Fermi level it is lowest (0.67) at −0.15 eV.", "The remaining notes are on the crystal's structure and ground state.", "In its magnetic order, a distortion strains the crystal by up to 0.6%, which is averaged out in the structure that is given."]}, "run_times": {"this_property": ["Our DFT code, r²SCAN single point with density of states (32 atoms, 100 k-points, 448-point k-mesh for the density of states, spin-polarised): 23 min on 16 vCPUs (AMD EPYC)."]}}